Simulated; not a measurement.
{"formula": "TiSe2", "space_group": "P-3m1", "property": "relaxed structure and ground state", "method": {"name": "vdW-DF3-opt2", "program": "VASP 6.6.1", "in_general": "The crystal is relaxed with density functional theory in VASP, a plane-wave PAW code, using vdW-DF3-opt2, a nonlocal van der Waals functional, with spin. DFT starts from a learned potential's guess (PET-MAD or PET-OMat) where that lies near the starting structure, and from the starting structure too where the guess goes far. A few collinear magnetic orders are tried wherever a moment survives, and the relaxation keeps the starting symmetry unless such an order lowers it. All this is at 0 K, for perfectly ordered crystals, without zero-point energy, spin–orbit coupling or a Hubbard U. VASP gives the energies, forces and stresses, and our own optimiser moves the atoms and the cell, with the stress corrected for the finite cutoff."}, "values": {"volume_Å3_per_atom": 21.23, "density_g_per_cm3": 5.37, "formation_energy_eV_per_atom": -1.149, "band_gap_eV": 0.0, "magnetic_order": "none"}, "structure": {"cell": {"a": 3.511, "c": 5.966}, "sites": [["Ti", "1a", 0, 0, 0], ["Se", "2d", "1/3", "2/3", 0.2595]], "relaxed_in": "vdW-DF3-opt2", "starting_structure": "a measured one from the Crystallography Open Database", "before_relaxation": {"space_group": "P-3m1", "cell": {"a": 3.548, "c": 5.998}, "sites": [["Ti", "1a", 0, 0, 0], ["Se", "2d", "1/3", "2/3", 0.25]]}}, "measured": ["Measured at an unlisted temperature: a = 3.548 Å and c = 5.998 Å (Angewandte Chemie (German Edition) 60, 68, 1948; COD 1537860). The relaxed volume is 2.6% smaller. In the measured cell, the relaxed fractional coordinates put every atom within 0.06 Å of its measured place."], "notes_on_the_results": {"notes": ["Relaxed TiSe₂: space group P-3m1, 3 atoms in the primitive cell, 21.23 Å³ per atom, 5.37 g/cm³", "Neighbours: Ti has 6 Se at 2.55 Å [TiSe₆ octahedron, angles 87 to 93°]. Se has 3 Ti at 2.55 Å. The shortest Ti–Ti distance is 3.51 Å.", "The strongest bonds, judged by their lengths, form layers, and the shortest contact between those is Se–Se at 3.51 Å.", "Formation energy: −1.149 eV per atom, from ω-Ti (space group P6/mmm; vdW-DF3-opt2 puts this form 12 meV per atom lower than hcp Ti) and trigonal Se (space group P3_121).", "Magnetism: no moments. No lower state came from starting with parallel spins.", "Band gap (vdW-DF3-opt2): none, so it is a metal. The density of states at the Fermi level, averaged over about 0.1 eV, is 0.31 per eV per atom."]}, "run_times": {"this_calculation": ["VASP, vdW-DF3-opt2 single point, 3 runs (3 atoms, light settings): from 24 s (75 k-points, spin-polarised) to 30 s (450 k-points, spin-polarised) on 16 vCPUs, summing to 78 s.", "The learned potential PET-OMat, finite-difference Hessian to precondition DFT's relaxation, 2 runs (3 atoms): 12 to 13 s each on 4 vCPUs (AMD EPYC).", "VASP, vdW-DF3-opt2 relaxation, 2 runs (3 atoms): 1.7 min (375 k-points, 5 steps) and 3.0 min (2,025 k-points, 3 steps) on 16 vCPUs.", "VASP, vdW-DF3-opt2 single point with band energies (3 atoms, 847 k-points, bands at 237 k-points): 59 s on 16 vCPUs (Intel Xeon).", "Together these used 1.9 vCPU-hours."]}}